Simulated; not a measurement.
{"formula": "Fr2NiMnF6", "space_group": "R3m", "property": "relaxed structure and formation energy", "method": {"name": "r²SCAN+U (U = 2.4 eV on Ni and 1.7 eV on Mn)", "program": "dft", "known_error": "On oxides and halides with a U in our tests, it missed measured formation enthalpies by 0.03 eV per atom and volumes by 1% on average."}, "notes": ["DFT took every step of the relaxation. No distortion of lower symmetry was looked for, except any that an order of spins or orbitals brings, so the crystal may be unstable against one.", "The values with spin–orbit coupling rest on a further run, with no atom moved and the spins started along c. All the others leave it out.", "The hull is built from a list of measured and predicted phases of these elements, in the same method. Most of those were relaxed by a learned potential and then loosely by DFT, which in a few left the potential's cell as it was.", "The energies of the metals with a U, and of O₂, F₂ and Cl₂, each have a shift that is fitted to measured formation enthalpies.", "In our tests on fluorides of Cr and Co, the method favoured the metal's higher valence by about 0.2 eV per metal atom, which bears on the energy above the hull.", "A label such as Fr1 counts that element's sites, in the structure's order.", "The formation energy is relative to bcc Fr (a calculated form, as the solid has never been made), Ni's fitted energy, Mn's fitted energy and F₂'s fitted energy.", "Our list of phases has no other structure of this formula, so none was compared.", "Nearly all the compounds of Fr from which the hull is built are copies of like elements' compounds, so a missing competing phase is likelier than usual.", "Francium has no stable isotope, so this crystal is radioactive.", "In our tests on five chlorides and bromides, the gap in r²SCAN with a U was up to 1.5 eV too narrow. We have tested no fluoride, whose gap may be several eV too narrow.", "r²SCAN+U can choose the wrong magnetic order, or give one to a crystal that really has none."], "values": {"formation_energy_eV_per_atom": -2.782, "energy_above_hull_meV_per_atom": 0, "band_gap_eV": 3.96, "gap_is_direct": false, "least_direct_gap_eV": 4.31, "density_g_per_cm3": 6.48, "volume_Å3_per_atom": 17.27, "magnetic_order": "ferrimagnetic", "kind_of_order_is_decided_in_this_method": true, "net_moment_μB_per_formula_unit": 2.0, "formation_energy_with_spin_orbit_eV_per_atom": -2.781, "band_gap_with_spin_orbit_eV": 3.95, "dimensions_of_bonding": 3, "is_polar": true, "nearest_neighbours_Å": {"Ni–F": 2.01, "Mn–F": 2.12, "Fr–F": 3.05}, "neighbours": {"Fr1 and Fr4": "12 F at 3.05 to 3.23 Å [FrF₁₂ cuboctahedron]", "Fr2 and Fr3": "12 F at 3.17 to 3.29 Å [FrF₁₂ anticuboctahedron]", "Ni1": "6 F (3 at 2.05 and 3 at 2.06 Å) [NiF₆ octahedron, angles 79 to 96°]", "Ni2": "6 F (3 at 2.01 and 3 at 2.02 Å) [NiF₆ octahedron, angles 80 to 98°]", "Mn1": "6 F (3 at 2.16 and 3 at 2.20 Å) [MnF₆ octahedron, angles 87 to 95°]", "Mn2": "6 F (3 at 2.12 and 3 at 2.18 Å) [MnF₆ octahedron, angles 75 to 98°]", "F1": "2 Ni at 2.02 and 2.05 Å (85° apart) and 4 Fr (1 at 3.05, 2 at 3.18 and 1 at 3.25 Å)", "F2": "2 Mn at 2.12 and 2.16 Å (175° apart) and 4 Fr (2 at 3.16, 1 at 3.23 and 1 at 3.29 Å)", "F3 and F4": "1 Ni at 2.01 to 2.06 Å, 1 Mn at 2.18 to 2.20 Å (Ni–F–Mn 86 to 179°) and 4 Fr at 3.12 to 3.28 Å"}, "shortest_distances_of_other_pairs_Å": {"Ni–Ni": 2.74, "Ni–Mn": 2.84, "Fr–Mn": 3.68, "Fr–Ni": 3.7}, "lowest_mixture_of_other_formulas": [{"formula": "FrMnF3", "space_group": "P6_3/mmc", "share_of_atoms": 0.5, "formation_energy_eV_per_atom": -2.973, "structure_is_by_analogy": true}, {"formula": "FrNiF3", "space_group": "P6_3/mmc", "share_of_atoms": 0.5, "formation_energy_eV_per_atom": -2.586, "structure_is_by_analogy": true}], "energy_above_that_mixture_meV_per_atom": -2}, "structure": {"cell": {"a": 6.302, "c": 30.125}, "sites": [["Fr", "3a", 0, 0, 0], ["Fr", "3a", 0, 0, 0.1535], ["Fr", "3a", 0, 0, 0.4139], ["Fr", "3a", 0, 0, 0.57], ["Ni", "3a", 0, 0, 0.6927], ["Ni", "3a", 0, 0, 0.7836], ["Mn", "3a", 0, 0, 0.2862], ["Mn", "3a", 0, 0, 0.878], ["F", "9b", 0.1378, 0.8622, 0.739], ["F", "9b", 0.1699, 0.8301, 0.9121], ["F", "9b", 0.1713, 0.8287, 0.3246], ["F", "9b", 0.1929, 0.8071, 0.4933]], "relaxed_in": "r²SCAN+U (U = 2.4 eV on Ni and 1.7 eV on Mn)", "before_relaxation": {"source": "a guess, made by putting other elements into another crystal's structure, with its cell estimated from like compounds, by learned potentials and a fit to DFT's volumes", "space_group": "R3m", "cell": {"a": 6.275, "c": 30.292}, "sites": [["Fr", "3a", 0, 0, 0], ["Fr", "3a", 0, 0, 0.1545], ["Fr", "3a", 0, 0, 0.4146], ["Fr", "3a", 0, 0, 0.5707], ["Ni", "3a", 0, 0, 0.6935], ["Ni", "3a", 0, 0, 0.7839], ["Mn", "3a", 0, 0, 0.287], ["Mn", "3a", 0, 0, 0.8778], ["F", "9b", 0.1415, 0.8585, 0.7397], ["F", "9b", 0.17, 0.83, 0.9123], ["F", "9b", 0.1707, 0.8293, 0.3251], ["F", "9b", 0.1895, 0.8105, 0.4935]]}}, "notes_on_the_results": {"notes": ["Through its 6 F, Ni1 shares a face with 1 Ni, and corners with 3 Mn. Through its 6 F, Ni2 shares faces with 1 Ni and 1 Mn. Through its 6 F, Mn1 shares corners with 3 Ni and 3 Mn (Mn–F–Mn 175°). Through its 6 F, Mn2 shares a face with 1 Ni, and corners with 3 Mn (Mn–F–Mn 175°). That count leaves out Fr.", "The relaxed crystal is itself among the listed phases, one built by analogy with a form of Cs₂NiMnF₆.", "Occupations of the d shells' natural orbitals, out of 1 for each spin, with U = 1.7 eV on Mn and 2.4 eV on Ni: Ni1, majority 1.00 × 5 and minority 1.00 × 3, 0.10 × 2; Ni2, majority 1.00 × 5 and minority 1.00 × 3, 0.11 × 2; Mn1, majority 1.00 × 3, 0.99 × 2 and minority 0.06 × 2, 0.02 × 3; Mn2, majority 1.00 × 3, 0.99 × 2 and minority 0.07 × 2, 0.03 × 3.", "The band gap runs from the top of the valence bands at the zone-boundary point k = (0, 0, 1.5) in the majority spin to the bottom of the conduction bands at the zone-boundary point k = (0, 0.5, 1) in the other. The least direct gap within one spin lies at the zone-boundary point k = (0, 0.5, 1). Here k is in the reciprocal axes of the conventional cell."]}, "run_times": {"relaxation_and_ground_state": ["r²SCAN+U single point, 9 runs (20 atoms, 32 k-points, spin-polarised): from 50 s (light settings) to 1.8 min on 4 vCPUs (Intel Xeon), summing to 10 min.", "r²SCAN+U single point, 28 runs (spin-polarised): from 21 s (40 atoms, 16 k-points, light settings) to 2.4 min (40 atoms, 98 k-points) on 16 vCPUs (Intel Xeon), summing to 22 min.", "r²SCAN+U relaxation (20 atoms, 32 k-points, spin-polarised, 7 steps): 2.4 min on 16 vCPUs (Intel Xeon).", "r²SCAN+U single point with band energies, 4 runs (20 atoms, spin-polarised): from 45 s (25 k-points, bands at 13 k-points) to 3.0 min (196 k-points, bands at 41 k-points) on 16 vCPUs (Intel Xeon), summing to 7.5 min.", "r²SCAN+U+SOC single point with band energies (20 atoms, 25 k-points, bands at 13 k-points): 2.8 min on 16 vCPUs (Intel Xeon).", "Together these used 10 vCPU-hours."]}}